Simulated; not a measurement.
{"formula": "MnCu4Zn", "space_group": "P4/mmm", "property": "orbital make-up of the electronic states", "method": {"name": "r²SCAN, with Löwdin's projections of the states", "program": "our DFT code", "known_error": "In our tests on 61 crystals, our DFT code and VASP agreed within 0.05 eV on a centre and 1 point on a share nine times in ten, but another choice of orbitals often changes a share by 10 to 60% of itself, and typically moves a centre by 0.1 eV, or by 0.3 for an early metal's d and 0.7 for a metal's p."}, "notes": ["Our DFT code projects the states on free atoms' orbitals, made orthogonal by Löwdin's method, and our own script averages over energy, so counts and shares are approximate.", "A shell's centre is the mean energy of the middle 80% of its filled states, over all its element's atoms, and its marks are the means around their 10% and 90% points. Its count includes its share of the bonds, so a formally empty shell has one too.", "In our tests against measurement (in arXiv:1505.05245 and arXiv:2007.11150), r²SCAN put the d states of Zn and Cd 1.6 to 3.2 eV too high.", "Energies are from the Fermi level, and states are counted down to −12 eV, or −17 for Zn 3d. A shell may have gaps between its marks, so its centre is a mean and needn't be a level. Weight in a distant band can pull a mark far out, and the centre too.", "Densities of states are of both spins, and are converged to about 5%, except beside narrow peaks and in dips. Those at the Fermi level are averaged over about 0.1 eV, so beside a steep edge they take in its tail.", "The remaining notes are on the crystal's structure and ground state.", "r²SCAN can give a metal moments that are too large, or that the real one lacks, and can choose the wrong order."], "caution": "Some of these results are doubtful; see the notes after them.", "values": {"filled_shells": {"Mn 3d": {"electrons_per_atom": 5.6, "centre_eV": -3.16, "lower_mark_eV": -5.0, "upper_mark_eV": -1.4}, "Cu 3d": {"electrons_per_atom": 9.8, "centre_eV": -3.26, "lower_mark_eV": -4.6, "upper_mark_eV": -2.2}, "Zn 3d": {"electrons_per_atom": 10.0, "centre_eV": -7.71, "lower_mark_eV": -8.0, "upper_mark_eV": -7.0}}, "states_at_the_fermi_level_per_eV_per_atom": 0.28, "mean_states_per_eV_per_atom_in_ranges_from_the_fermi_level": {"−1.5 to 0 eV": 0.35, "−0.3 to 0 eV": 0.29, "0 to 0.3 eV": 0.29, "0 to 1.5 eV": 0.36}, "shares_at_the_fermi_level_percent": {"Mn 3d": 18, "Cu 3d": 16, "the rest": 65}, "states_at_the_fermi_level_per_eV_per_atom_of_its_element": {"Mn 3d": 0.31, "Cu 3d": 0.069, "Zn 3d": 0.008}}, "structure": {"cell": {"a": 3.017, "c": 8.155}, "sites": [["Mn", "1a", 0, 0, 0], ["Cu", "2g", 0, 0, 0.3333], ["Cu", "2h", 0.5, 0.5, 0.1724], ["Zn", "1d", 0.5, 0.5, 0.5]], "relaxed_in": "r²SCAN", "starting_structure": "a calculated one from the Alexandria database"}, "ground_state": {"method": "r²SCAN", "program": "our DFT code", "energy_above_hull_meV_per_atom": 38, "magnetic_order": "antiferromagnetic"}, "notes_on_the_results": {"notes": ["Within 1.5 eV of the Fermi level the density of states, per eV and atom and averaged over about 0.1 eV, is highest (0.50) at +1.00 eV. Within 1.5 eV of the Fermi level it is lowest (0.28) at −0.05 eV.", "The rest of the states lies in shells that aren't named, such as most elements' outer s, or in no orbital, as between the atoms. At the Fermi level it is so large that the named shells are a poor description. Most metals' empty p shells aren't projected on, so their neighbours' counts and shares take in part of that weight."]}, "run_times": {"this_property": ["Our DFT code, r²SCAN single point with density of states (12 atoms, 432 k-points, 1,936-point k-mesh for the density of states, spin-polarised): 1.9 min on 16 vCPUs (Intel Xeon)."]}}